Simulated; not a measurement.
{"formula": "Np3Si2", "space_group": "P4/mbm", "property": "a calculation that gave no result", "of": {"calculation": "small strains"}, "method": {"name": "small strains, for the crystal as relaxed in r²SCAN", "program": "The DFT code for the ground state"}, "notes": ["The remaining notes are on the crystal's structure and ground state.", "A partly filled 5f shell has several states in r²SCAN, and a calculation can end in one that is up to 0.1 eV per atom above the lowest, with another gap and another ranking of the magnetic orders. In our tests, r²SCAN's volumes for metals with moments on uranium, plutonium or americium ran from 6% too small to 15% too large.", "The ground state's moments on neptunium are the spins alone, without the orbital moments that spin–orbit coupling brings. The real moments on neptunium, and their order, may be quite different, and in many such metals they vanish.", "DFT can miss strong correlation in the 5f bands of neptunium, so the real states at the Fermi level may be quite different.", "r²SCAN can give a metal moments that are too large, or that the real one lacks, and can choose the wrong order."], "caution": "The crystal's structure or ground state is in some doubt; see the notes after the results.", "structure": {"cell": {"a": 7.55, "c": 4.205}, "sites": [["Np", "2a", 0, 0, 0], ["Np", "4h", 0.1801, 0.6801, 0.5], ["Si", "4g", 0.3874, 0.8874, 0]], "relaxed_in": "r²SCAN", "starting_structure": "a calculated one from the Materials Project"}, "ground_state": {"method": "r²SCAN", "program": "dft", "energy_above_hull_meV_per_atom": 0, "magnetic_order": "ferromagnetic", "kind_of_order_is_decided_in_this_method": false}, "notes_on_the_results": {"notes": ["A strained cell's calculation didn't finish.", "The remaining notes are on the crystal's structure and ground state.", "The magnetic order is undecided, since an order that lay near or below parallel spins in rougher runs has no final run on this structure.", "A distortion to a lower symmetry strains the crystal by up to 0.3% and shifts atoms by up to 0.02 Å, which is averaged out in the structure that is given."]}, "run_times": {"this_calculation": ["r²SCAN relaxation in a fixed cell for the elastic constants, 6 runs (20 atoms, 6×6×6 k-mesh, spin-polarised): from 19 min (4 steps) to 90 min (5 steps) on 16 vCPUs, summing to 5.0 h.", "r²SCAN relaxation in a fixed cell for the elastic constants, with its SCF unconverged, 4 runs (20 atoms, 6×6×6 k-mesh, spin-polarised): 10 to 28 min each on 16 vCPUs, summing to 70 min.", "r²SCAN relaxation in a fixed cell for the elastic constants, unfinished (20 atoms, 6×6×6 k-mesh, spin-polarised): 5.0 h on 16 vCPUs (Intel Xeon).", "Together these used 180 vCPU-hours."]}}